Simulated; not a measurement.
{"title": "Selective deposition: the packing of a layer of pyridine on bare TiN(100)", "series": [{"series": "Selective deposition: a layer of pyridine on each surface", "what_changes": "the surface"}, {"series": "Selective deposition: a layer of each inhibitor on bare TiN(100)", "what_changes": "the inhibitor"}], "layer": "a layer of C₅H₄N from pyridine, held by C–Ti and N–Ti bonds", "equation": "pyridine → C₅H₄N* + ½ H₂", "notation": "A star marks what is bound to the surface.", "method": {"slab": "The slab was cut from the bulk crystal, with 4 atomic layers. The lowest 2 are held at the bulk's places. Its pattern was then repeated in a wider cell. For this record DFT relaxed all but the 80 held atoms of the slab's 160 (Ti₈₀N₈₀), in a periodic cell of 13.36 by 13.36 Å at 90° (1.78 nm²) that is 25 Å high.", "dft": "Plane-wave PAW DFT, with a cutoff of 510 eV (around which the plane waves fade out), a 2×2 mesh of k-points shifted from Γ by 0.5 and 0.5 of a step, Gaussian smearing of 0.2 eV and a dipole correction. Each gas is one molecule in a box, at the same cutoff. Structures were converged on r²SCAN+rVV10's own forces, nearly always to 0.04 eV/Å, and to 0.1 unless a doubt says otherwise, by our optimiser, in which a learned potential only chooses the next point. Each energy is then a single point with a search for lower electronic states, magnetic ones included. The values in optB88-vdW, rev-vdW-DF2 and RPBE are such single points on r²SCAN+rVV10's structures, and not those methods' own minima or saddles. RPBE has no dispersion term, so can put a state that dispersion binds, as it does a large adsorbed molecule, far too high.", "form": "Its form is the product of a first reaction on the clean face: scission of one of its C–H bonds on the face's metal atoms. Our rule on r²SCAN+rVV10's rates picked it as the likeliest to last, of the forms that were calculated. The hydrogen that it leaves on the face is taken to go as H₂, with no barrier calculated. The fragment may well go on to lose more, which this layer leaves out.", "search": "Molecules were added one at a time, from 885 starts in all, which the potential PET-MAD (PET-MAD-S 1.6, learned from r²SCAN without spin), with D3(BJ) added, relaxed and ranked. The molecules could change their sites, and evenly spaced starts were tried too. The best were also annealed from 450 K with a second learned potential. At each listed coverage DFT took a few steps from the best few of each search, and relaxed the lowest. A lower packing may exist."}, "known_errors": ["This method's transition states missed our check against measurements: r²SCAN+rVV10 put 18 of 19, mostly of small molecules on silicon and metals, lower against the gas than experiments do, and was off by 0.38 eV on average (76% of their mean size, or 3.7 decades in a rate at 250 °C), and rev-vdW-DF2 by 0.30 eV (59%). A second check judged r²SCAN+rVV10's mean errors by pass marks that we fixed beforehand. Its measurements are mostly of small molecules, and its desorptions mostly of weakly bound ones, near 200 K. The 55 free-energy barriers to desorption from metals were 22% off, mostly too high, which passes, but is no better than guessing one value for all (rev-vdW-DF2 was 30% off, mostly too low, and misses). Without Au and Ag r²SCAN+rVV10's error is 32%, which would miss. The 31 on bare oxides and graphite were 18% off, which passes (rev-vdW-DF2 was 29% off, and misses). The 20 prefactors of desorption were 1.5 decades off, mostly too high, which only just passes, but is no better than guessing one value for all. The 16 free-energy barriers to a first reaction on metals were 26% off, mostly too low, which misses (rev-vdW-DF2 was 26% off, mostly too low, and misses). The 14 free-energy barriers to a layer's decomposition on metals were 51% off, mostly too high, which misses, and is no better than guessing one value for all (rev-vdW-DF2 was 50% off, and misses). The worst was four times too high, in a perfect layer that left its fragments no free site, and 3 more layers gave no value. The 10 chances that a precursor reacts at a collision were 4.2 decades off, too high in 8, which misses, and is no better than guessing one value for all (rev-vdW-DF2 was 4.0 decades off, too high in 8, and misses). About half of those references are our estimates from the dose that saturates a face, whereas the calculation is for its best site. The 12 chances that H₂ or CH₄ reacts at a collision with a metal were 1.6 decades off, too high in 12, which passes (rev-vdW-DF2 was 1.0 decades off, too high in 10, and passes). The 43 full layers' densities were 27% off, which misses. On metals the outcome was right for 42 of 43 molecules that react on heating, and 18 of 27 that leave whole, which misses. Another 5 of its slowest cases hadn't ended. No rate was checked for a precursor of Mo, Ru or Hf, on a native oxide, or for any precursor on a layer.", "Of 30 random early layers that were searched again, twice as hard and from another seed, 28 (nine on conductors) were compared in r²SCAN+rVV10, as the other two had since been given another form. The full layer's count changed in 10 (36%), by one molecule in seven and by two in three, so its density is rough. At the same coverage the mean energy of adding moved by 0.05 eV on average (4% of its mean size), either way. The first molecule's moved by over 0.1 eV in five, and by 0.69 eV (32%) at most.", "Every molecule takes one form, that of the first on the clean face, and counts only if it lies about as close to the face as that. Later reactions, such as further bonds to the face or cross-links, are left out, as are the barriers to adding each molecule. The cell holds a whole number of molecules, so the density comes in steps of 0.56 per nm². A real layer has disorder and gaps that so small a cell can't show.", "Energies are electronic ones, extrapolated to no smearing, with no zero-point, thermal or entropy terms and no spin–orbit coupling. They hold for this slab and coverage, and the slab's size wasn't varied for this case.", "These are calculated steps on ideal slabs, and no forecast of whether or where a film grows, even where the methods agree. A rule that we built on such steps called 22 of 50 published cases of selective deposition rightly (44%), where always saying “no selectivity” gets 25."], "doubts": ["Some of these results are doubtful; see the notes after them."], "coverages": {"about": "An energy of adding is the equation's, for each molecule that was added since the row before, and is negative where that is favourable. Heights are those of each molecule's top atom above the clean face's four highest heavy atoms. The hidden share and the widest opening (a circle's diameter) are of the molecules' van der Waals spheres, seen from straight above. The spacing is the mean distance to the nearest molecule's foot. Charges are Bader's, for each molecule's largest fragment. All but the energies are r²SCAN+rVV10's.", "in_order": [{"molecules": 0, "per_nm2": 0.0, "dipole_e_Å": -0.25, "work_function_eV": 2.81}, {"molecules": 1, "per_nm2": 0.6, "bonds_to_the_face": {"C–Ti": {"for_each_molecule": 1.0, "mean_Å": 2.22}, "N–Ti": {"for_each_molecule": 1.0, "mean_Å": 2.21}}, "heights_Å": [5.5], "spacing_Å": 13.4, "hidden_share": 0.12, "widest_opening_Å": 12.1, "charge_e": -0.65, "dipole_e_Å": -0.22, "work_function_eV": 2.77}, {"molecules": 2, "per_nm2": 1.1, "bonds_to_the_face": {"C–Ti": {"for_each_molecule": 1.0, "mean_Å": 2.22}, "N–Ti": {"for_each_molecule": 1.0, "mean_Å": 2.2}}, "heights_Å": [5.5, 5.5], "spacing_Å": 6.7, "hidden_share": 0.24, "widest_opening_Å": 9.4, "charge_e": -0.65, "dipole_e_Å": -0.2, "work_function_eV": 2.74}, {"molecules": 3, "per_nm2": 1.7, "bonds_to_the_face": {"C–Ti": {"for_each_molecule": 1.0, "mean_Å": 2.21}, "N–Ti": {"for_each_molecule": 1.0, "mean_Å": 2.2}}, "heights_Å": [5.4, 5.5, 5.5], "spacing_Å": 3.6, "hidden_share": 0.36, "widest_opening_Å": 7.7, "charge_e": -0.63, "dipole_e_Å": -0.13, "work_function_eV": 2.67}, {"molecules": 4, "per_nm2": 2.2, "bonds_to_the_face": {"C–Ti": {"for_each_molecule": 1.0, "mean_Å": 2.2}, "N–Ti": {"for_each_molecule": 1.0, "mean_Å": 2.21}}, "heights_Å": [5.4, 5.4, 5.4, 5.4], "spacing_Å": 3.9, "hidden_share": 0.48, "widest_opening_Å": 7.7, "charge_e": -0.63, "dipole_e_Å": -0.11, "work_function_eV": 2.64}, {"molecules": 5, "per_nm2": 2.8, "bonds_to_the_face": {"C–Ti": {"for_each_molecule": 1.0, "mean_Å": 2.22}, "N–Ti": {"for_each_molecule": 1.0, "mean_Å": 2.19}}, "heights_Å": [5.3, 5.4, 5.4, 5.4, 5.5], "spacing_Å": 3.8, "hidden_share": 0.6, "widest_opening_Å": 4.8, "charge_e": -0.63, "dipole_e_Å": -0.09, "work_function_eV": 2.61}, {"molecules": 6, "per_nm2": 3.4, "bonds_to_the_face": {"C–Ti": {"for_each_molecule": 1.0, "mean_Å": 2.21}, "N–Ti": {"for_each_molecule": 1.0, "mean_Å": 2.19}}, "heights_Å": [5.2, 5.4, 5.4, 5.4, 5.4, 5.5], "spacing_Å": 3.6, "hidden_share": 0.72, "widest_opening_Å": 2.9, "charge_e": -0.62, "dipole_e_Å": -0.05, "work_function_eV": 2.56}, {"molecules": 7, "per_nm2": 3.9, "bonds_to_the_face": {"C–Ti": {"for_each_molecule": 1.0, "mean_Å": 2.21}, "N–Ti": {"for_each_molecule": 1.0, "mean_Å": 2.2}}, "heights_Å": [5.4, 5.4, 5.4, 5.4, 5.5, 5.5, 5.5], "spacing_Å": 3.9, "hidden_share": 0.81, "widest_opening_Å": 2.0, "charge_e": -0.62, "dipole_e_Å": -0.02, "work_function_eV": 2.53}, {"molecules": 8, "per_nm2": 4.5, "is": "the full layer", "bonds_to_the_face": {"C–Ti": {"for_each_molecule": 1.0, "mean_Å": 2.22}, "N–Ti": {"for_each_molecule": 1.0, "mean_Å": 2.19}}, "heights_Å": [5.3, 5.4, 5.4, 5.4, 5.5, 5.5, 5.5, 5.5], "spacing_Å": 3.5, "hidden_share": 0.89, "widest_opening_Å": 1.6, "charge_e": -0.62, "dipole_e_Å": 0.0, "work_function_eV": 2.48}, {"molecules": 9, "per_nm2": 5.0, "is": "one more than the full layer", "bonds_to_the_face": {"C–Ti": {"for_each_molecule": 1.0, "mean_Å": 2.22}, "N–Ti": {"for_each_molecule": 1.0, "mean_Å": 2.18}}, "heights_Å": [5.1, 5.1, 5.4, 5.4, 5.5, 5.5, 5.5, 5.5, 5.5], "spacing_Å": 3.3, "hidden_share": 0.97, "widest_opening_Å": 0.6, "charge_e": -0.62, "dipole_e_Å": -0.09, "work_function_eV": 2.57}]}, "full_layer": {"criterion": "By our own criterion the layer is full once further molecules would each gain over 0.5 eV less than the first, on average. That is the least limit that we use.", "molecules": 8, "per_nm2": 4.5, "count_by_each_method_among_the_listed_coverages": {"r²SCAN+rVV10": 8, "rev-vdW-DF2": 8, "optB88-vdW": 9, "RPBE": 7}}, "values": [{"quantity": "the energy of adding the first molecule", "eV": {"r²SCAN+rVV10": -0.8, "rev-vdW-DF2": -0.61, "optB88-vdW": -0.74, "RPBE": 0.19}, "agreement": "The slab's 3 methods with dispersion agree on the sign, and span 0.19 eV, or 24% of r²SCAN+rVV10's value. RPBE, without dispersion, has the opposite sign to r²SCAN+rVV10."}, {"quantity": "the mean energy of adding a molecule, up to the full layer", "eV": {"r²SCAN+rVV10": -0.82, "rev-vdW-DF2": -0.62, "optB88-vdW": -0.81, "RPBE": 0.6}, "agreement": "The slab's 3 methods with dispersion agree on the sign, and span 0.20 eV, or 24% of r²SCAN+rVV10's value. RPBE, without dispersion, has the opposite sign to r²SCAN+rVV10."}], "notes": ["On a 3×3 mesh of k-points, r²SCAN+rVV10 moves the first molecule's energy by -0.04 eV (5%).", "On a 3×3 mesh of k-points, r²SCAN+rVV10 moves the full layer's mean energy by -0.03 eV (3%).", "optB88-vdW's values are less sure, since the program warned of the cell with 1 molecule, the cell with 2 molecules, the cell with 3 molecules, the cell with 4 molecules, the cell with 5 molecules, the cell with 6 molecules, the cell with 7 molecules, the cell with 8 molecules, the cell with 9 molecules and the layer with a hole (density in vacuum).", "rev-vdW-DF2's values are less sure, since the program warned of the cell with 1 molecule, the cell with 2 molecules, the cell with 3 molecules, the cell with 4 molecules, the cell with 5 molecules, the cell with 6 molecules, the cell with 7 molecules, the cell with 8 molecules, the cell with 9 molecules and the layer with a hole (density in vacuum).", "RPBE's values are less sure, since the program warned of the cell with 1 molecule, the cell with 2 molecules, the cell with 3 molecules, the cell with 4 molecules, the cell with 5 molecules, the cell with 6 molecules, the cell with 7 molecules, the cell with 8 molecules, the cell with 9 molecules and the layer with a hole (density in vacuum)."], "structure": {"about": "The full layer as r²SCAN+rVV10 relaxed it, in Å, without the hydrogens on carbon. The vacuum lies along +z.", "cell_in_the_plane": [[13.36, 0.0], [0.0, 13.36]], "molecules": ["C 3.38 13.58 16.93; C 2.95 14.28 15.81; C 3.14 13.80 14.51; N 3.78 12.60 14.40; C 4.24 11.93 15.46; C 4.06 12.37 16.76", "C 6.69 1.31 16.87; C 6.97 0.58 15.72; C 6.46 0.93 14.47; N 5.73 2.10 14.41; C 5.44 2.80 15.51; C 5.87 2.43 16.77", "C 0.46 10.41 16.85; C 1.16 10.61 15.67; C 0.59 10.31 14.43; N -0.66 9.78 14.42; C -1.35 9.62 15.55; C -0.83 9.92 16.79", "C -2.33 -0.37 16.80; C -2.86 -0.81 15.60; C -2.10 -0.79 14.42; N -0.84 -0.26 14.47; C -0.33 0.15 15.63; C -1.03 0.10 16.83", "C 1.03 7.03 16.87; C 0.29 6.82 15.72; C 0.83 7.06 14.45; N 2.10 7.57 14.40; C 2.83 7.76 15.50; C 2.34 7.48 16.77", "C 7.10 5.77 16.88; C 6.61 6.35 15.71; C 6.99 5.87 14.45; N 7.77 4.73 14.42; C 8.26 4.20 15.53; C 7.98 4.70 16.79", "C 8.11 9.57 16.90; C 7.78 10.24 15.73; C 8.24 9.82 14.48; N 8.93 8.63 14.44; C 9.21 7.95 15.56; C 8.86 8.40 16.82", "C -0.63 3.39 16.87; C -1.28 3.09 15.69; C -0.64 3.19 14.45; N 0.64 3.67 14.44; C 1.28 3.95 15.58; C 0.70 3.80 16.83"], "atoms_of_the_face_that_they_are_bonded_to": "Ti -0.04 -0.01 12.40; Ti 2.68 1.29 12.46; Ti 12.02 9.37 12.39; Ti 1.34 10.67 12.41; Ti 4.01 12.00 12.35; Ti 6.70 0.03 12.44; Ti 0.01 6.70 12.42; Ti 2.68 7.99 12.35; Ti 8.00 10.68 12.44; Ti 10.66 12.04 12.40; Ti 12.01 2.71 12.41; Ti 1.34 3.97 12.37; Ti 6.66 6.66 12.41; Ti 9.35 8.03 12.37; Ti 5.34 2.67 12.36; Ti 8.03 4.03 12.35"}, "notes_on_the_results": {"doubts": ["The program warned of the cell with 1 molecule (density in vacuum).", "The program warned of the cell with 2 molecules (density in vacuum).", "The program warned of the cell with 3 molecules (density in vacuum).", "The program warned of the cell with 4 molecules (density in vacuum).", "The program warned of the cell with 5 molecules (density in vacuum).", "The program warned of the cell with 6 molecules (density in vacuum).", "The program warned of the cell with 7 molecules (density in vacuum).", "The program warned of the cell with 8 molecules (density in vacuum).", "The program warned of the cell with 9 molecules (density in vacuum).", "The program warned of the layer with a hole (density in vacuum)."]}, "run_times": ["search for a layer's packing with the learned potential PET-MAD and D3(BJ), 10 runs (170 to 260 atoms): 440 to 1,314 s each on 32 vCPUs (AMD EPYC, Intel Xeon).", "r²SCAN+rVV10 relaxation, with the learned potential PET-MAD choosing the steps, 3 runs (160 to 230 atoms): 111 to 442 s each on 16 vCPUs (AMD EPYC).", "r²SCAN+rVV10 single point, with a search for lower electronic states, 12 runs (160 to 250 atoms): 908 to 1,461 s each on 16 vCPUs (AMD EPYC, Intel Xeon).", "anneals by molecular dynamics, and relaxations with a learned potential, and not DFT, 9 runs (170 to 250 atoms): 60 to 145 s each on one shared H100.", "r²SCAN+rVV10 start of a relaxation, with the learned potential PET-MAD choosing the steps, 44 runs (170 to 250 atoms): 163 to 731 s each on 16 vCPUs (AMD EPYC, Intel Xeon).", "r²SCAN+rVV10 relaxation of a molecule in the DFT code, with the learned potential PET-MAD choosing the steps, 2 runs (2 to 11 atoms): 13 to 25 s each on 8 vCPUs (AMD EPYC).", "r²SCAN+rVV10 single point of a molecule in the DFT code, with a search for lower electronic states, 2 runs (2 to 11 atoms): 14 to 45 s each on 8 vCPUs (AMD EPYC).", "search for a layer's weakest molecule with the learned potential PET-MAD and D3(BJ) (240 atoms): 119 s on 16 vCPUs (AMD EPYC).", "rev-vdW-DF2 single point, with a search for lower electronic states, 11 runs (160 to 250 atoms): 320 to 562 s each on 16 vCPUs (AMD EPYC, Intel Xeon).", "optB88-vdW single point, with a search for lower electronic states, 11 runs (160 to 250 atoms): 363 to 760 s each on 16 vCPUs (AMD EPYC, Intel Xeon).", "RPBE single point, with a search for lower electronic states, 11 runs (160 to 250 atoms): 372 to 731 s each on 16 vCPUs (AMD EPYC, Intel Xeon).", "rev-vdW-DF2 single point of a molecule in the DFT code, with a search for lower electronic states, 2 runs (2 to 11 atoms): 14 to 37 s each on 8 vCPUs (AMD EPYC).", "optB88-vdW single point of a molecule in the DFT code, with a search for lower electronic states, 2 runs (2 to 11 atoms): 14 to 38 s each on 8 vCPUs (AMD EPYC).", "RPBE single point of a molecule in the DFT code, with a search for lower electronic states, 2 runs (2 to 11 atoms): 7 to 21 s each on 8 vCPUs (AMD EPYC).", "r²SCAN+rVV10 single point, with a search for lower electronic states, 3 runs (160 to 240 atoms): 1,040 to 1,065 s each on 32 vCPUs (AMD EPYC)."]}